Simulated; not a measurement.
{"formula": "YFeGe2", "space_group": "Pnma", "property": "magnetic ground state among collinear orders", "method": {"name": "r²SCAN", "program": "dft", "known_error": "On metals of V to Ni other than oxides and halides in our tests, it told rightly whether a magnet has a net moment or is an antiferromagnet in 82 of 96, made strong magnets' net moments 14% too large on average, and gave moments to 13 of 22 that have no magnetic order. Its competing phases and elements may have used any of our builds. Put on one zero, their energies agreed within 0.13 meV per atom in nine of ten, but about one magnetic run in fifty ended in another state."}, "notes": ["The moments are spins alone, and a site's is that within a sphere whose radius is about 0.4 of its atom's shortest bond.", "r²SCAN puts the magnetic metals Cr, Fe and Co too low in energy beside many of their compounds, so one that has been made can seem unstable, most of all where that element is among its competing phases.", "Plain r²SCAN's moments in the antiferromagnetic metals that we tested were about right where the measured ones are large, but 1 to 2 μB too high where those are about 2 μB or less. Plain r²SCAN also gives moments, small or large, to many metals that have no magnetic order."], "caution": "Some of these results are doubtful; see the notes after them.", "structure": {"cell": {"a": 7.277, "b": 3.914, "c": 10.158}, "sites": [["Y", "4c", 0.1457, 0.25, 0.1342], ["Fe", "4c", 0.4885, 0.25, 0.8955], ["Ge", "4c", 0.1514, 0.25, 0.8106], ["Ge", "4c", 0.219, 0.25, 0.4375]], "relaxed_in": "r²SCAN", "starting_structure": "a calculated one from the Alexandria database"}, "values": {"magnetic_order": "antiferromagnetic", "kind_of_order_is_decided_in_this_method": true, "net_moment_μB_per_formula_unit": 0.0, "site_moments_μB": {"Y": [0.04, -0.04], "Fe": [2.53, -2.53]}, "list_of_orders": [{"order": "the ground state's order (spins opposed in none of the Fe–Fe pairs at 2.89 Å and all at 4.69 Å)", "energy_meV_per_magnetic_atom": -75}, {"order": "parallel spins", "energy_meV_per_magnetic_atom": 0}, {"order": "spins opposed in half of the Fe–Fe pairs at 2.89 Å and none at 4.69 Å", "energy_meV_per_magnetic_atom": 42}, {"order": "spins opposed in all of the Fe–Fe pairs at 2.89 Å and all at 4.69 Å", "energy_meV_per_magnetic_atom": 57}]}, "ground_state": {"method": "r²SCAN", "program": "dft", "energy_above_hull_meV_per_atom": 52}, "notes_on_the_results": {"notes": ["By their coarse meshes of k-points, the list's energies can be several meV off.", "Spins are parallel out to 3.91 Å, and opposed in all of the Fe–Fe pairs at 4.69 Å and in all at 6.11 Å. The spins form alternating (100) layers, 3.6 Å apart.", "This is the lowest state found from 17 collinear starts. The list's distances and energies, per Fe, are from rougher runs with fewer k-points, on one structure close to the final one. With the two compared states relaxed and with the full k-points, this state lies 47 meV per Fe below parallel spins. The list leaves out further states, from +58 up."]}}